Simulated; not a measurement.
{"formula": "Na2SnSiO4(CO3)", "space_group": "P2_1/m", "property": "orbital make-up of the electronic states", "method": {"name": "r²SCAN, with Löwdin's projections of the states", "program": "our DFT code", "known_error": "In our tests on 61 crystals, our DFT code and VASP agreed within 0.05 eV on a centre and 1 point on a share nine times in ten, but another choice of orbitals often changes a share by 10 to 60% of itself, and typically moves a centre by 0.1 eV, or by 0.3 for an early metal's d and 0.7 for a metal's p."}, "notes": ["Our DFT code projects the states on free atoms' orbitals, made orthogonal by Löwdin's method, and our own script averages over energy, so counts and shares are approximate.", "A shell's centre is the mean energy of the middle 80% of its filled states, over all its element's atoms, and its marks are the means around their 10% and 90% points. Its count includes its share of the bonds, so a formally empty shell has one too.", "What a shell has below the lowest energy that is counted, as in the 2s bands of N, O and F, is left out, so its count can be short.", "Energies are from the valence-band top, and states are counted down to −12 eV, or −17 for Sn 5s. A shell may have gaps between its marks, so its centre is a mean and needn't be a level. Weight in a distant band can pull a mark far out, and the centre too.", "The shares of the highest filled and the lowest empty state are means over any states that are degenerate with them. Those within 0.3 eV can differ, since a flatter band nearby can outweigh that state.", "These states are calculated without spin–orbit coupling, which would split Sn 5p.", "The remaining notes are on the crystal's structure and ground state.", "The gap in r²SCAN is typically 20 to 30% too narrow, by our tests."], "caution": "Some of these results are doubtful; see the notes after them.", "structure": {"cell": {"a": 5.246, "b": 6.63, "c": 9.069, "beta": 91.2}, "sites": [["Na", "4f", 0.2392, 0.0081, 0.2757], ["Sn", "2e", 0.2068, 0.25, 0.8597], ["Si", "2e", 0.7121, 0.25, 0.0753], ["C", "2e", 0.2754, 0.25, 0.5776], ["O", "2e", 0.049, 0.25, 0.6336], ["O", "2e", 0.3188, 0.25, 0.4437], ["O", "2e", 0.3987, 0.25, 0.0549], ["O", "2e", 0.4617, 0.25, 0.6789], ["O", "2e", 0.8333, 0.25, 0.9109], ["O", "4f", 0.1957, 0.5527, 0.8332]], "relaxed_in": "r²SCAN", "starting_structure": "a calculated one from the Materials Project"}, "values": {"filled_shells": {"Sn 5s": {"electrons_per_atom": 0.6, "centre_eV": -7.01, "lower_mark_eV": -8.3, "upper_mark_eV": -4.1}, "Sn 5p": {"electrons_per_atom": 0.9, "centre_eV": -4.43, "lower_mark_eV": -6.6, "upper_mark_eV": -2.1}, "Si 3p": {"electrons_per_atom": 0.9, "centre_eV": -3.83, "lower_mark_eV": -5.7, "upper_mark_eV": -2.0}, "C 2p": {"electrons_per_atom": 1.4, "centre_eV": -5.53, "lower_mark_eV": -6.3, "upper_mark_eV": -4.6}, "O 2p": {"electrons_per_atom": 5.0, "centre_eV": -2.54, "lower_mark_eV": -6.3, "upper_mark_eV": -0.4}}, "shares_within_0.3_eV_of_the_valence_band_top_percent": {"O 2p": 98, "the rest": 2}, "shares_within_0.3_eV_of_the_conduction_band_bottom_percent": {"Sn 5s": 30, "O 2p": 18, "Sn 5p": 3, "Si 3p": 1, "the rest": 48}, "shares_of_the_highest_filled_state_percent": {"O 2p": 98, "the rest": 2}, "shares_of_the_lowest_empty_state_percent": {"Sn 5s": 28, "O 2p": 15, "Sn 5p": 3, "the rest": 53}}, "ground_state": {"method": "r²SCAN", "program": "our DFT code", "energy_above_hull_meV_per_atom": 26, "magnetic_order": "none"}, "notes_on_the_results": {"notes": ["The rest of the states lies in shells that aren't named, such as most elements' outer s, or in no orbital, as between the atoms. At the conduction-band bottom it is so large that the named shells are a poor description. Most metals' empty p shells aren't projected on, so their neighbours' counts and shares take in part of that weight."]}, "run_times": {"this_property": ["Our DFT code, r²SCAN single point with density of states (24 atoms, 60 k-points, 594-point k-mesh for the density of states): 46 s on 16 vCPUs (Intel Xeon)."]}}